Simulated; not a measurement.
{"material": "amorphous HfSiO₄ on 4H-SiC", "family": "amorphous insulators on GaN and silicon carbide", "design": {"channel": "4H-SiC", "host": "Hf", "guest": "Si", "share": 0.5, "nitrogen": 0}, "what": "one cell of amorphous HfSiO₄", "formula": "Hf18O72Si18", "method": "Quenched from the melt with the learned potential PET-MAD, which also gave the vibrations, and relaxed with its cell in r²SCAN (our DFT code). The gap with vibrations is from one snapshot, so its difference from the gap at rest is noisy. A gap is at Γ. It passes over one filled level for every 20 anions, and up to as many empty ones that are spread over fewer than ten atoms. The optical permittivity is from r²SCAN in VASP.", "check_against_measurements": {"summary": "Barriers for holes were compared with 18 photoemission values from three groups, mostly of simple oxides on GaN. A change of insulator within one group's values was 0.63 eV off, against 1.03 eV for predicting no change, but among the metal oxides alone it was hardly better than predicting no change. Barriers for electrons failed the same check (1.6 eV off, no better than no change), and oxynitrides, the interface's own dipole and the other properties are unchecked.", "properties": {"barrier for holes": {"bar": "missed, with an error in a change of 0.63 eV, where 0.5 was allowed and predicting no change gives 1.03", "least_change_taken_as_resolved": "0.65 eV"}}, "failed": {"barrier for electrons": "an error in a change of 1.63 eV, against a bar of 0.50 and 1.60 for predicting no change"}}, "known_limit": "Against 12 measured cases on GaN and SiC, ten of this method's conduction edges were within about 0.8 eV, as often high as low. MgO's was about 3 eV too low, and that of an oxide of Al and Ti 1.5 eV too high. So a change in the barrier for electrons between insulators was no better than predicting none.", "caveats": ["By our own rule, a cell is partly crystallised if its cations' strongest Bragg peak is over half a perfect crystal's. Glassy ones have 0.15 to 0.4 of it, and some lie between.", "The hybrid's gaps of these glasses can miss those of real films by about 2 eV either way. Silica's is 9.9 eV against a measured 8.9 (Afanas'ev and Stesmans, 2000), and MgO's barriers on GaN are 2.3 eV for holes and 0.1 for electrons, against a measured 1.2 and 2.8 (Supardan and colleagues, 2019)."], "quench_ps": 13.8, "partly_crystallised": false, "density_g_cm3": 4.892, "optical_permittivity_zz": 2.785, "gap_ev": {"r2scan": 5.042, "hse06": 6.126, "dielectric_dependent_pbe0": 7.937, "dielectric_dependent_pbe0_with_vibrations": 7.618}, "cations": {"Hf": {"anions_around": 5.722, "median_bond_angstrom": 2.065}, "Si": {"anions_around": 4.0, "median_bond_angstrom": 1.621}}, "largest_force_left_ev_angstrom": 0.043, "structure_from_learned_potential": {"lattice_angstrom": [[11.863, 0.0, 0.0], [0.0, 11.863, 0.0], [0.0, 0.0, 11.863]], "sites_fractional": [["Hf", 0.7256, 0.6289, 0.033], ["O", 0.8948, 0.6852, 0.8234], ["O", 0.1808, 0.8261, 0.1526], ["Hf", 0.5882, 0.4806, 0.5177], ["O", 0.0187, 0.3391, 0.1037], ["O", 0.1242, 0.6575, 0.81], ["O", 0.6312, 0.0628, 0.7137], ["Si", 0.5769, 0.132, 0.1814], ["O", 0.3163, 0.248, 0.6745], ["O", 0.0701, 0.085, 0.1128], ["O", 0.7252, 0.5343, 0.8927], ["O", 0.9677, 0.4509, 0.9045], ["O", 0.4813, 0.5956, 0.4605], ["O", 0.5763, 0.8542, 0.6449], ["Si", 0.7203, 0.7651, 0.4079], ["Hf", 0.1179, 0.6565, 0.4175], ["Si", 0.9405, 0.8846, 0.3971], ["O", 0.3428, 0.5175, 0.1045], ["Hf", 0.3495, 0.5975, 0.5565], ["Si", 0.2655, 0.2069, 0.5564], ["O", 0.3135, 0.4925, 0.8642], ["Hf", 0.4134, 0.3586, 0.7597], ["Si", 0.5814, 0.1442, 0.8126], ["O", 0.1333, 0.5542, 0.0455], ["O", 0.2438, 0.7425, 0.3593], ["O", 0.4141, 0.4585, 0.6183], ["O", 0.1264, 0.3762, 0.2878], ["Si", 0.2248, 0.3883, 0.3845], ["O", 0.89, 0.9036, 0.8379], ["O", 0.7913, 0.8174, 0.6696], ["O", 0.1344, 0.3166, 0.9235], ["O", 0.1382, 0.1229, 0.3362], ["Hf", 0.3618, 0.1309, 0.9831], ["Hf", 0.505, 0.5686, 0.1599], ["O", 0.5202, 0.4983, 0.8117], ["Si", 0.1313, 0.7374, 0.7008], ["O", 0.4879, 0.1466, 0.0832], ["O", 0.289, 0.974, 0.9649], ["O", 0.5243, 0.3419, 0.4517], ["Si", 0.7655, 0.541, 0.2956], ["Hf", 0.0485, 0.9195, 0.128], ["O", 0.5527, 0.2679, 0.7647], ["Hf", 0.2622, 0.4007, 0.9979], ["Si", 0.87, 0.864, 0.9673], ["Si", 0.3655, 0.8605, 0.9774], ["Si", 0.0055, 0.3331, 0.9596], ["O", 0.7801, 0.6751, 0.3247], ["Hf", 0.4159, 0.6263, 0.8764], ["O", 0.1612, 0.1161, 0.5618], ["O", 0.3959, 0.9138, 0.346], ["Si", 0.123, 0.0469, 0.4502], ["Si", 0.6737, 0.7564, 0.6486], ["Hf", 0.3788, 0.8454, 0.6967], ["O", 0.3381, 0.3426, 0.3239], ["Si", 0.6493, 0.5361, 0.78], ["O", 0.2179, 0.8412, 0.7194], ["O", 0.9962, 0.9942, 0.4594], ["O", 0.3597, 0.1516, 0.47], ["O", 0.6884, 0.6964, 0.5265], ["O", 0.6829, 0.1404, 0.9045], ["O", 0.4031, 0.6962, 0.2174], ["O", 0.4533, 0.8888, 0.0755], ["O", 0.9126, 0.2352, 0.9475], ["O", 0.7034, 0.1656, 0.1477], ["O", 0.17, 0.6626, 0.5873], ["O", 0.8663, 0.9823, 0.039], ["O", 0.9594, 0.902, 0.263], ["O", 0.4676, 0.0893, 0.8631], ["O", 0.2617, 0.2417, 0.1022], ["O", 0.9008, 0.5909, 0.0714], ["Si", 0.5617, 0.9922, 0.6236], ["O", 0.5373, 0.6015, 0.998], ["O", 0.6058, 0.817, 0.3633], ["O", 0.4306, 0.8213, 0.8599], ["O", 0.206, 0.9375, 0.4495], ["O", 0.4259, 0.9962, 0.6363], ["O", 0.6342, 0.6721, 0.7467], ["O", 0.1078, 0.6102, 0.2536], ["O", 0.5647, 0.0108, 0.2443], ["O", 0.5949, 0.0317, 0.4984], ["O", 0.8091, 0.8682, 0.4289], ["O", 0.3608, 0.7888, 0.5309], ["O", 0.7628, 0.7867, 0.992], ["O", 0.8918, 0.4894, 0.2884], ["O", 0.5169, 0.2025, 0.2909], ["O", 0.6998, 0.4833, 0.3973], ["Hf", 0.4739, 0.0607, 0.395], ["Hf", 0.0082, 0.4991, 0.1731], ["O", 0.2046, 0.3142, 0.4953], ["O", 0.7, 0.5273, 0.1736], ["O", 0.5187, 0.4181, 0.2332], ["O", 0.2341, 0.5177, 0.4334], ["Hf", 0.2435, 0.6706, 0.1479], ["O", 0.3896, 0.6694, 0.71], ["Hf", 0.5175, 0.832, 0.2204], ["Hf", 0.0072, 0.6103, 0.9237], ["Si", 0.8987, 0.7989, 0.7491], ["Hf", 0.1273, 0.2158, 0.1949], ["O", 0.365, 0.2907, 0.9165], ["O", 0.3108, 0.7297, 0.9948], ["O", 0.9887, 0.8062, 0.0107], ["O", 0.0107, 0.7966, 0.6726], ["Hf", 0.7996, 0.1348, 0.0129], ["O", 0.6779, 0.4748, 0.6624], ["O", 0.613, 0.7151, 0.1546], ["Si", 0.4745, 0.3342, 0.3269], ["Si", 0.3027, 0.8482, 0.4226], ["O", 0.0019, 0.7675, 0.4318]]}, "structure_after_r2scan": {"lattice_angstrom": [[11.884, 0.168, -0.01], [0.168, 11.568, 0.012], [-0.01, 0.012, 12.029]], "sites_fractional": [["Hf", 0.7259, 0.6256, 0.029], ["O", 0.8953, 0.6864, 0.8197], ["O", 0.175, 0.8282, 0.149], ["Hf", 0.5951, 0.4775, 0.5184], ["O", 0.023, 0.3424, 0.1025], ["O", 0.1249, 0.6605, 0.8065], ["O", 0.6375, 0.0533, 0.7207], ["Si", 0.5823, 0.1348, 0.1836], ["O", 0.3139, 0.2445, 0.6738], ["O", 0.0613, 0.088, 0.1168], ["O", 0.7268, 0.5274, 0.8906], ["O", 0.971, 0.4561, 0.9043], ["O", 0.4862, 0.5982, 0.4696], ["O", 0.5718, 0.8501, 0.6427], ["Si", 0.717, 0.7656, 0.4053], ["Hf", 0.1207, 0.6601, 0.4162], ["Si", 0.9345, 0.889, 0.3948], ["O", 0.3466, 0.5134, 0.1019], ["Hf", 0.3514, 0.5975, 0.5587], ["Si", 0.2638, 0.2032, 0.5569], ["O", 0.3152, 0.489, 0.864], ["Hf", 0.4102, 0.3533, 0.7601], ["Si", 0.5872, 0.1358, 0.8196], ["O", 0.1352, 0.5574, 0.0457], ["O", 0.2483, 0.7424, 0.3598], ["O", 0.4133, 0.4547, 0.6206], ["O", 0.1297, 0.3793, 0.2877], ["Si", 0.227, 0.3878, 0.384], ["O", 0.8848, 0.9085, 0.8361], ["O", 0.7879, 0.8203, 0.6676], ["O", 0.1367, 0.3143, 0.9247], ["O", 0.1344, 0.1283, 0.338], ["Hf", 0.3691, 0.1237, 0.9891], ["Hf", 0.5058, 0.5682, 0.1545], ["O", 0.5224, 0.4937, 0.809], ["Si", 0.1304, 0.7427, 0.698], ["O", 0.4935, 0.1581, 0.0884], ["O", 0.2816, 0.9758, 0.9566], ["O", 0.5248, 0.3397, 0.456], ["Si", 0.764, 0.5359, 0.2925], ["Hf", 0.0379, 0.9205, 0.1257], ["O", 0.5504, 0.2596, 0.7678], ["Hf", 0.2637, 0.397, 0.9976], ["Si", 0.8676, 0.8619, 0.9618], ["Si", 0.3607, 0.8609, 0.9759], ["Si", 0.0082, 0.3352, 0.9604], ["O", 0.7766, 0.6731, 0.3217], ["Hf", 0.4176, 0.6237, 0.8743], ["O", 0.1566, 0.1167, 0.5613], ["O", 0.3924, 0.9185, 0.3452], ["Si", 0.1157, 0.051, 0.4495], ["Si", 0.6745, 0.7536, 0.6453], ["Hf", 0.3762, 0.8493, 0.699], ["O", 0.341, 0.3389, 0.325], ["Si", 0.6521, 0.5277, 0.7785], ["O", 0.2155, 0.8471, 0.7189], ["O", 0.9881, 0.0018, 0.455], ["O", 0.3587, 0.1433, 0.4723], ["O", 0.693, 0.6947, 0.5239], ["O", 0.6902, 0.1403, 0.909], ["O", 0.4033, 0.6971, 0.2141], ["O", 0.4423, 0.8998, 0.0756], ["O", 0.9144, 0.2383, 0.9506], ["O", 0.709, 0.1675, 0.1523], ["O", 0.1709, 0.6673, 0.5858], ["O", 0.8682, 0.9795, 0.039], ["O", 0.9549, 0.9027, 0.2619], ["O", 0.4806, 0.0771, 0.8769], ["O", 0.2628, 0.2362, 0.1039], ["O", 0.8993, 0.5921, 0.0698], ["Si", 0.5605, 0.993, 0.6304], ["O", 0.5394, 0.599, 0.9944], ["O", 0.5987, 0.8147, 0.3618], ["O", 0.4289, 0.8184, 0.8617], ["O", 0.1974, 0.9364, 0.4468], ["O", 0.4271, 0.0051, 0.6534], ["O", 0.6389, 0.6663, 0.7417], ["O", 0.1072, 0.6156, 0.2539], ["O", 0.5689, 0.0088, 0.2418], ["O", 0.5912, 0.0325, 0.5062], ["O", 0.8025, 0.8722, 0.423], ["O", 0.36, 0.7973, 0.5332], ["O", 0.7603, 0.7867, 0.9856], ["O", 0.8911, 0.4829, 0.2827], ["O", 0.5249, 0.2034, 0.2952], ["O", 0.7017, 0.4776, 0.3951], ["Hf", 0.4786, 0.0602, 0.3947], ["Hf", 0.0082, 0.5048, 0.1731], ["O", 0.2056, 0.3149, 0.4942], ["O", 0.6994, 0.5239, 0.171], ["O", 0.5203, 0.4248, 0.244], ["O", 0.2391, 0.5192, 0.4322], ["Hf", 0.2428, 0.6701, 0.1478], ["O", 0.3902, 0.6695, 0.7101], ["Hf", 0.5146, 0.8343, 0.2169], ["Hf", 0.0116, 0.6183, 0.9226], ["Si", 0.8958, 0.8032, 0.746], ["Hf", 0.1279, 0.2176, 0.1954], ["O", 0.3644, 0.2817, 0.9158], ["O", 0.3101, 0.7287, 0.9963], ["O", 0.9873, 0.7999, 0.0041], ["O", 0.0079, 0.8032, 0.6715], ["Hf", 0.804, 0.1392, 0.0177], ["O", 0.6814, 0.4633, 0.6629], ["O", 0.612, 0.7189, 0.1476], ["Si", 0.4768, 0.3358, 0.3322], ["Si", 0.302, 0.8519, 0.4226], ["O", 0.9989, 0.7702, 0.4333]]}, "run_times": ["r²SCAN and HSE06 on the channel's crystal in our DFT code (8 atoms): 8 s on 16 vCPUs (Intel Xeon).", "melt, quench and vibrations of the glass with PET-MAD, 6 runs (108 atoms): 848 to 2,033 s each on 4 vCPUs (AMD EPYC, Intel Xeon).", "r²SCAN relaxation of the glass in our DFT code, 6 runs (108 atoms): 125 to 521 s each on 16 vCPUs (AMD EPYC, Intel Xeon).", "levels of the glass in our DFT code, once with HSE06 and twice with dielectric-dependent PBE0, 6 runs (108 atoms): 339 to 556 s each on 16 vCPUs (AMD EPYC).", "melt and quench of the insulator on the channel with PET-MAD, 10 runs (282 atoms): 661 to 1,639 s each on 16 vCPUs (AMD EPYC, Intel Xeon).", "r²SCAN relaxation of the stack in our DFT code, 10 runs (378 atoms): 172 to 456 s each on 16 vCPUs (AMD EPYC, Intel Xeon)."]}